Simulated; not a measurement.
{"material": "amorphous In₅₉Zn₃₀Ga₁₁ oxide", "family": "amorphous oxide semiconductors", "design": {"base": "In", "second": "Zn", "second_percent": 30, "third": "Ga", "third_percent": 11, "fourth": null, "fourth_percent": 0}, "nominal_atomic_percent": {"Ga": 4.68, "In": 25.11, "O": 57.45, "Zn": 12.77}, "method": "One cell of this glass, which learned potentials quenched from the melt and DFT then relaxed. One cell's values scatter about the glass's. Springs kept the hot anions from pairing. So fast a quench leaves more disorder than a real glass has, and the composition may really crystallise or unmix. VASP then calculated the cells in r²SCAN+rVV10 at one k-point, without spin. A cell counts as relaxed if no force is over 0.15 eV/Å. A learned potential proposes how the ions follow a strain or a field, and directions in which it slides are pinned. That can leave one cell's modulus a fifth too high. The moduli are Voigt's averages, an upper bound. Neighbours are counted within 1.32 times the cation's usual distance to its three nearest anions, and their means are over the cations. The mean bond length averages each kind of bond's median. The formation energy is from the elements' crystals and molecules, whose runs had their own cutoff and k-meshes, with no correction. The electrons' responses are plain r²SCAN's. ε∞ is from our DFT code, by perturbation theory on a 3×3×3 mesh, with the cells as VASP had relaxed them. The ions' part of κ is VASP's, with Born charges from a finite field at one k-point. The spectrum is VASP's, of independent electrons on a 3×3×3 mesh, with the empty bands raised by HSE06's shift. Tauc's line is fitted where α is 30,000 to 200,000 per cm, and no gap is given where it ends well below the cells' lowest transitions. The index is at 633 nm, from our DFT code's ε∞, with that spectrum's dispersion.", "check_against_measurements": {"summary": "Against measurements on dense films and bulk glasses of oxides and oxynitrides, this method's mean error, and its root-mean-square error in a change, were: density 1% low and 5% (45 cases); Young's modulus 18% low and 21% (29 cases); index 1% high and 3% (34 cases); dielectric constant κ 3% low and 37% (76 cases); Tauc gap 13% low and 23% (31 cases, and 1 with no value). Over amorphous materials of all sorts, they were 1% high and 2% for 50 bond lengths, and 1% high and 13% for 53 coordination numbers. No formation energy or thermal conductivity was compared. Those cases had ε∞ from VASP's finite field at one k-point, so the index and κ with our DFT code's ε∞ haven't been compared with measurements.", "properties": {"density": {"bar": "met", "least_change_taken_as_resolved": "12%"}, "Young's modulus": {"bar": "missed, with an error in a change of 21% (23% among films), against a bar of 11% and 64% for predicting no change", "least_change_taken_as_resolved": "26%"}, "refractive index": {"bar": "missed, with an error in a change of 4.1% among films, against a bar of 3.5% and 19% for predicting no change", "least_change_taken_as_resolved": "7%"}, "dielectric constant κ": {"bar": "missed, with an error in a change of 37% (45% among films), against a bar of 15% and 90% for predicting no change", "least_change_taken_as_resolved": "57%"}, "mean bond length": {"bar": "missed, with an error in a change of 2.7% among films, against a bar of 2% and 22% for predicting no change", "least_change_taken_as_resolved": "4%"}, "mean coordination number": {"bar": "missed, with an error in a change of 13% (15% among films), against a bar of 10% and 69% for predicting no change", "least_change_taken_as_resolved": "17%"}}}, "atoms_in_the_cell": {"Ga": 4, "In": 26, "O": 58, "Zn": 13}, "density_g_per_cm3": 6.597, "youngs_modulus_gpa": 114.662, "mean_coordination": 5.279, "mean_bond_length_angstrom": 2.108, "formation_energy_ev_per_atom": -1.749, "static_dielectric_constant": 16.447, "refractive_index": 2.199, "bulk_modulus_gpa": 119.622, "shear_modulus_gpa": 42.776, "electronic_dielectric_constant": 4.513, "hse06_gap_between_levels_at_gamma_ev": 2.106, "failures": [], "structure_from_the_learned_potential": {"cubic_cell_side_angstrom": 10.841, "positions_angstrom": {"Ga": [[8.273, 8.225, 5.173], [7.62, 0.798, 4.776], [7.585, 4.178, 0.035], [2.443, 5.736, 3.328]], "In": [[8.205, 5.237, 7.397], [4.47, 1.032, 3.327], [9.681, 0.144, 10.096], [7.087, 6.351, 2.97], [8.937, 3.124, 3.245], [2.04, 2.844, 4.548], [5.143, 4.679, 8.422], [10.463, 5.508, 4.693], [4.607, 2.309, 10.807], [1.85, 2.684, 9.433], [10.709, 5.178, 9.434], [10.619, 0.052, 4.677], [7.6, 9.337, 1.841], [10.485, 5.321, 1.591], [10.798, 8.011, 7.28], [0.921, 8.43, 10.405], [1.516, 0.176, 7.515], [2.677, 8.852, 5.09], [5.787, 3.625, 5.32], [6.068, 6.9, 10.665], [7.316, 2.105, 8.203], [3.902, 8.099, 2.125], [3.455, 7.669, 8.075], [1.698, 10.723, 1.819], [10.214, 2.692, 7.047], [3.607, 10.393, 9.869]], "O": [[9.612, 6.505, 8.228], [5.213, 2.464, 1.966], [0.94, 9.517, 3.557], [6.434, 2.963, 9.955], [2.945, 3.996, 2.881], [2.149, 9.323, 8.804], [3.987, 9.782, 3.471], [10.136, 9.068, 9.079], [7.46, 8.425, 10.528], [1.505, 6.619, 9.35], [6.585, 7.721, 4.618], [6.38, 5.236, 1.163], [5.51, 5.209, 3.922], [10.757, 10.014, 6.601], [4.095, 2.314, 4.997], [6.936, 5.514, 9.258], [5.955, 7.905, 1.812], [3.405, 7.163, 4.034], [7.954, 0.214, 8.828], [5.184, 0.32, 0.119], [7.091, 2.519, 4.221], [3.654, 3.871, 9.783], [0.95, 4.02, 7.971], [3.183, 1.213, 8.463], [1.641, 4.828, 5.092], [8.601, 10.014, 5.06], [0.133, 10.206, 0.644], [0.746, 1.707, 5.777], [8.88, 3.526, 8.489], [1.128, 4.248, 0.135], [9.179, 5.134, 10.839], [3.308, 6.171, 1.565], [8.189, 2.921, 1.303], [2.895, 10.677, 6.026], [0.174, 3.579, 2.85], [8.879, 5.266, 3.167], [1.795, 7.467, 6.57], [6.544, 0.031, 3.132], [9.375, 4.228, 5.843], [5.12, 9.284, 8.886], [8.509, 1.431, 6.497], [5.541, 2.733, 7.292], [9.255, 1.133, 3.627], [2.768, 9.232, 0.741], [9.783, 7.279, 5.552], [7.807, 8.55, 7.177], [4.31, 6.581, 9.674], [10.676, 7.325, 0.889], [4.514, 8.302, 6.295], [8.026, 0.088, 0.647], [5.999, 0.051, 5.856], [8.685, 8.073, 3.033], [2.452, 1.601, 0.364], [6.387, 5.269, 6.512], [0.178, 1.35, 8.801], [0.713, 6.414, 3.161], [3.862, 5.658, 7.082], [2.304, 1.347, 3.068]], "Zn": [[4.364, 1.093, 6.634], [1.702, 2.992, 1.668], [5.988, 9.312, 7.164], [4.808, 4.434, 2.252], [8.486, 7.95, 9.02], [2.011, 5.341, 6.915], [5.65, 9.445, 4.499], [10.636, 8.163, 2.634], [7.024, 1.467, 1.655], [2.779, 5.616, 10.599], [8.778, 10.357, 7.123], [5.029, 6.542, 5.497], [6.609, 10.186, 10.005]]}}, "structure_relaxed_by_dft": {"cubic_cell_side_angstrom": 10.827, "positions_angstrom": {"Ga": [[8.26, 8.207, 5.164], [7.605, 0.798, 4.768], [7.578, 4.19, 0.015], [2.442, 5.716, 3.341]], "In": [[8.197, 5.251, 7.379], [4.466, 1.038, 3.323], [9.669, 0.15, 10.09], [7.069, 6.336, 2.96], [8.918, 3.12, 3.226], [2.035, 2.831, 4.546], [5.136, 4.673, 8.413], [10.451, 5.493, 4.685], [4.602, 2.309, 10.794], [1.843, 2.674, 9.428], [10.696, 5.169, 9.421], [10.605, 0.054, 4.666], [7.58, 9.334, 1.859], [10.478, 5.317, 1.591], [10.784, 8.002, 7.266], [0.923, 8.423, 10.379], [1.509, 0.183, 7.497], [2.663, 8.844, 5.078], [5.768, 3.63, 5.309], [6.051, 6.91, 10.643], [7.305, 2.103, 8.186], [3.899, 8.078, 2.126], [3.443, 7.653, 8.06], [1.708, 10.694, 1.82], [10.198, 2.692, 7.044], [3.605, 10.376, 9.859]], "O": [[9.613, 6.499, 8.219], [5.203, 2.465, 1.958], [0.945, 9.498, 3.556], [6.415, 2.969, 9.927], [2.937, 3.975, 2.882], [2.145, 9.317, 8.782], [3.97, 9.776, 3.456], [10.126, 9.068, 9.066], [7.467, 8.414, 10.536], [1.512, 6.604, 9.324], [6.565, 7.708, 4.604], [6.368, 5.241, 1.153], [5.494, 5.203, 3.908], [10.741, 9.999, 6.587], [4.089, 2.314, 4.991], [6.934, 5.521, 9.245], [5.947, 7.905, 1.808], [3.402, 7.157, 4.034], [7.941, 0.216, 8.819], [5.186, 0.321, 0.121], [7.081, 2.528, 4.216], [3.64, 3.864, 9.769], [0.948, 4.004, 7.962], [3.184, 1.208, 8.45], [1.639, 4.814, 5.092], [8.59, 9.999, 5.053], [0.152, 10.201, 0.633], [0.742, 1.706, 5.777], [8.867, 3.534, 8.488], [1.117, 4.221, 0.133], [9.171, 5.157, 0.0], [3.322, 6.145, 1.562], [8.189, 2.925, 1.28], [2.877, 10.672, 5.999], [0.169, 3.576, 2.854], [8.861, 5.26, 3.167], [1.793, 7.457, 6.553], [6.527, 0.033, 3.138], [9.363, 4.226, 5.845], [5.117, 9.247, 8.902], [8.501, 1.435, 6.49], [5.529, 2.737, 7.281], [9.251, 1.135, 3.611], [2.772, 9.207, 0.73], [9.769, 7.254, 5.549], [7.803, 8.518, 7.172], [4.302, 6.566, 9.65], [10.7, 7.309, 0.885], [4.506, 8.307, 6.291], [8.031, 0.091, 0.659], [5.996, 0.053, 5.87], [8.675, 8.056, 3.029], [2.463, 1.571, 0.356], [6.382, 5.273, 6.497], [0.175, 1.352, 8.794], [0.716, 6.408, 3.162], [3.858, 5.646, 7.062], [2.296, 1.342, 3.063]], "Zn": [[4.354, 1.095, 6.633], [1.696, 2.97, 1.667], [5.992, 9.293, 7.178], [4.786, 4.447, 2.227], [8.484, 7.934, 9.026], [2.001, 5.332, 6.914], [5.618, 9.431, 4.521], [10.624, 8.149, 2.633], [7.006, 1.474, 1.638], [2.776, 5.598, 10.588], [8.762, 10.341, 7.118], [5.019, 6.536, 5.489], [6.616, 10.17, 10.003]]}}, "run_times": ["r²SCAN response to a field in our DFT code, 4 runs (99 to 101 atoms): 27 to 29 s each on one H100."]}